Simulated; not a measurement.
{"series": "MoOCl* → MoCl* + O*, on the clean faces of conductors", "what_changes": "the face", "about": "These values are gathered from the members' own records, and the series may have further members that aren't given here. A pair of members is compared in the methods that have both. The methods disagree on it if two put it in opposite orders, each by more than any stated margin, and it's otherwise too close to tell if one is within that margin. Signs are counted likewise. A percentage is null where the mean size is within the margin. Agreement between methods doesn't show that they're right.", "quantities": [{"quantity": "the reaction's energy, in eV", "methods_and_checks": ["Plane-wave PAW DFT. rev-vdW-DF2 made the structures and vibrations, from starts that learned potentials proposed, and r²SCAN+rVV10, optB88-vdW and RPBE are single points on those structures. optB88-vdW is close kin to rev-vdW-DF2, so their agreement shows little, and RPBE has no dispersion, so it binds large fragments too weakly. A star marks what is adsorbed. Each fragment is alone in its cell on a clean face, where a film that grows is crowded and rough. Energies are electronic, with no zero-point energy unless they say so. Against 9 binding energies of H, O and small molecules on Ru, Rh and Ir, derived from measurements, the mean absolute error was 0.33 eV (29% of the mean size) in rev-vdW-DF2, 0.49 (43%) in r²SCAN+rVV10, 0.33 (29%) in optB88-vdW and 0.29 (25%) in RPBE. In rev-vdW-DF2, all of them were too strong. RPBE's error is mostly that of NH₃ and two alkanes, which it binds too weakly or not at all. In rev-vdW-DF2, 7 differences between them of over 0.2 eV (0.61 on average) were 25% off, and 100% had the right sign. So rev-vdW-DF2 missed our pass mark (0.2 eV and 25%, with differences under 50% off and 85% right in sign). Trends between faces are barely tested. No measured case had a halogen, a precursor or a large ligand, or was on Mo or a compound. In all 26 whole reactions that were checked against tabulated enthalpies (of metal halides, carbonyls and RuO₄), all four methods put the way from the gaseous precursor to the film too far uphill, by a mean 1.6 to 1.9 eV a molecule (47% to 57% of the mean size). Their spread doesn't show this error, and how it's shared among the steps is unknown."], "members": [{"member": "Mo(110)", "rev-vdW-DF2": -0.01, "r²SCAN+rVV10": -0.01, "optB88-vdW": -0.03, "RPBE": -0.09}, {"member": "Mo(111)", "rev-vdW-DF2": 0.12, "r²SCAN+rVV10": 0.14, "optB88-vdW": 0.14, "RPBE": 0.21}, {"member": "Mo(321)", "rev-vdW-DF2": -0.17, "r²SCAN+rVV10": -0.25, "optB88-vdW": -0.13, "RPBE": -0.18}, {"member": "Mo₃Si(110)", "rev-vdW-DF2": 0.3, "r²SCAN+rVV10": 0.41, "optB88-vdW": 0.3, "RPBE": 0.29}, {"member": "Mo₅Si₃(110)", "rev-vdW-DF2": -0.28, "r²SCAN+rVV10": -0.35, "optB88-vdW": -0.31, "RPBE": -0.57}, {"member": "hexagonal MoSi₂(10-11)", "rev-vdW-DF2": -0.01, "r²SCAN+rVV10": -0.23, "optB88-vdW": 0.04, "RPBE": -0.44}, {"member": "tetragonal MoSi₂(110)", "rev-vdW-DF2": 0.77, "r²SCAN+rVV10": 0.81, "optB88-vdW": 0.71, "RPBE": 0.6}, {"member": "tetragonal MoSi₂(112)", "rev-vdW-DF2": -0.06, "r²SCAN+rVV10": 0.0, "optB88-vdW": -0.08, "RPBE": -0.03}, {"member": "β-Mo₂N(001)", "rev-vdW-DF2": 1.27, "r²SCAN+rVV10": 1.38, "optB88-vdW": 1.24, "RPBE": 1.16}], "agreement": {"margin": 0.05, "all methods but RPBE": {"on_each_member's_sign": {"agree": 6, "disagree": 0, "too_close_to_tell": 3}, "on_each_pair's_order": {"agree": 31, "disagree": 2, "too_close_to_tell": 3}}, "all methods": {"on_each_member's_sign": {"agree": 6, "disagree": 0, "too_close_to_tell": 3}, "on_each_pair's_order": {"agree": 31, "disagree": 3, "too_close_to_tell": 2}}, "r²SCAN+rVV10 against rev-vdW-DF2": {"on_each_member's_sign": {"agree": 6, "disagree": 0, "too_close_to_tell": 3}, "on_each_pair's_order": {"agree": 32, "disagree": 0, "too_close_to_tell": 4}, "mean_difference": -0.00333, "mean_absolute_difference_as_percent_of_the_mean_size": 23.7, "mean_absolute_difference_in_changes_between_members_as_percent_of_their_mean_size": 22.2}, "optB88-vdW against rev-vdW-DF2": {"on_each_member's_sign": {"agree": 7, "disagree": 0, "too_close_to_tell": 2}, "on_each_pair's_order": {"agree": 32, "disagree": 0, "too_close_to_tell": 4}, "mean_difference": -0.00556, "mean_absolute_difference_as_percent_of_the_mean_size": 9.0, "mean_absolute_difference_in_changes_between_members_as_percent_of_their_mean_size": 7.8}, "RPBE against rev-vdW-DF2": {"on_each_member's_sign": {"agree": 6, "disagree": 0, "too_close_to_tell": 3}, "on_each_pair's_order": {"agree": 32, "disagree": 1, "too_close_to_tell": 3}, "mean_difference": -0.109, "mean_absolute_difference_as_percent_of_the_mean_size": 40.8, "mean_absolute_difference_in_changes_between_members_as_percent_of_their_mean_size": 35.1}}}, {"quantity": "the barrier, as the rise from the reactants to the highest of them, the top and the products, in eV", "methods_and_checks": ["Plane-wave PAW DFT. rev-vdW-DF2 made the structures and vibrations, from starts that learned potentials proposed, and r²SCAN+rVV10, optB88-vdW and RPBE are single points on those structures. optB88-vdW is close kin to rev-vdW-DF2, so their agreement shows little, and RPBE has no dispersion, so it binds large fragments too weakly. A star marks what is adsorbed. Each fragment is alone in its cell on a clean face, where a film that grows is crowded and rough. Energies are electronic, with no zero-point energy unless they say so. Against 15 barriers of small molecules on Ru, Rh, Ir and NiAl, derived from measurements (three are those of functionals that match molecular beams, one of them RPBE), the mean absolute error was 0.41 eV (46% of the mean size) in rev-vdW-DF2, 0.50 (55%) in r²SCAN+rVV10, 0.35 (39%) in optB88-vdW and 0.16 (18%) in RPBE. On average rev-vdW-DF2 put the 7 from the gas 0.56 eV (77%) too low, the 5 splittings on the surface 0.29 eV (31%) too low and the 3 recombinations 0.28 eV (22%) too high. In rev-vdW-DF2, 29 differences between them of over 0.2 eV (0.87 on average) were 58% off, and 86% had the right sign. So rev-vdW-DF2 missed our pass mark (0.2 eV and 25%, with differences under 50% off and 85% right in sign). RPBE met it. Trends between faces are barely tested. No measured case had a halogen, a precursor or a large ligand, or was on Mo or a silicide. In all 26 whole reactions that were checked against tabulated enthalpies (of metal halides, carbonyls and RuO₄), all four methods put the way from the gaseous precursor to the film too far uphill, by a mean 1.6 to 1.9 eV a molecule (47% to 57% of the mean size). Their spread doesn't show this error, and how it's shared among the steps is unknown."], "members": [{"member": "Mo(110)", "rev-vdW-DF2": 0.5, "r²SCAN+rVV10": 0.54, "optB88-vdW": 0.48, "RPBE": 0.47}, {"member": "Mo(111)", "rev-vdW-DF2": 0.78, "optB88-vdW": 0.76, "RPBE": 0.73}, {"member": "Mo(321)", "rev-vdW-DF2": 0.61, "r²SCAN+rVV10": 0.54, "optB88-vdW": 0.62, "RPBE": 0.55}, {"member": "Mo₃Si(110)", "note": "In DFT a rough band between a minimum of the reactants and one of the products showed no saddle above both, so the top is the highest minimum on it.", "r²SCAN+rVV10": 0.95, "optB88-vdW": 0.85, "RPBE": 0.85}, {"member": "Mo₅Si₃(110)", "note": "On a rigid slab the saddle has no imaginary mode, so its lowest one is left out of the rates.", "rev-vdW-DF2": 0.21, "r²SCAN+rVV10": 0.22, "optB88-vdW": 0.18, "RPBE": 0.0}, {"member": "hexagonal MoSi₂(10-11)", "rev-vdW-DF2": 0.37, "r²SCAN+rVV10": 0.26, "optB88-vdW": 0.38, "RPBE": 0.09}, {"member": "tetragonal MoSi₂(110)", "note": "On a rigid slab the saddle has no imaginary mode, so its lowest one is left out of the rates.", "rev-vdW-DF2": 1.35, "r²SCAN+rVV10": 1.46, "optB88-vdW": 1.26, "RPBE": 1.43}, {"member": "tetragonal MoSi₂(112)", "rev-vdW-DF2": 1.03, "r²SCAN+rVV10": 1.19, "optB88-vdW": 1.0, "RPBE": 1.14}, {"member": "β-Mo₂N(001)", "rev-vdW-DF2": 1.77, "r²SCAN+rVV10": 1.77, "optB88-vdW": 1.72, "RPBE": 1.76}]}]}